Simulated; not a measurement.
{"formula": "Sr4ZrN4", "space_group": "P-1", "property": "Bader charges", "method": {"name": "r²SCAN, with Bader's analysis of the density", "program": "our DFT code", "known_error": "In our tests on over 100 crystals, our DFT code's and VASP's mean charges of an element differed by 0.01 e in the median, and by about 0.3 e at most, in perchlorates, where our DFT code's match a calculation with all the electrons."}, "notes": ["A Bader charge is not an oxidation state: in a salt it's usually smaller, and in an alloy it also counts how the atoms share the space.", "Our own script averages the atoms' charges, and gives any maximum of the density on a bond between two like atoms of a non-metal or metalloid to those atoms.", "The remaining notes are on the crystal's structure and ground state.", "The gap in r²SCAN is typically 20 to 30% too narrow, by our tests."], "values": {"mean_charges_e": {"Sr": 1.41, "Zr": 2.1, "N": -1.94}, "mean_basin_volumes_Å3": {"Sr": 19.5, "Zr": 13.9, "N": 21.5}}, "structure": {"cell": {"a": 6.48, "b": 6.47, "c": 9.686, "alpha": 79.84, "beta": 71.52, "gamma": 67.68}, "sites": [["Sr", "2i", 0.0199, 0.2693, 0.4283], ["Sr", "2i", 0.0934, 0.7552, 0.1794], ["Sr", "2i", 0.2624, 0.2518, 0.0181], ["Sr", "2i", 0.4546, 0.2338, 0.6059], ["Zr", "2i", 0.3481, 0.7156, 0.7595], ["N", "2i", 0.1391, 0.516, 0.804], ["N", "2i", 0.2037, 0.9718, 0.6159], ["N", "2i", 0.3235, 0.4826, 0.3692], ["N", "2i", 0.3399, 0.8691, 0.9347]], "relaxed_in": "r²SCAN", "starting_structure": "a calculated one from the Materials Project"}, "ground_state": {"method": "r²SCAN", "program": "our DFT code", "energy_above_hull_meV_per_atom": 0, "magnetic_order": "none"}, "run_times": {"this_property": ["Our DFT code, r²SCAN single point with Bader charges (18 atoms, 120 k-points): 16 s on 16 vCPUs (AMD EPYC)."]}}